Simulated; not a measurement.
{"formula": "NaTeI4", "space_group": "I-4m2", "property": "electric field gradients and quadrupole couplings", "method": {"name": "r²SCAN+rVV10", "program": "dft", "known_error": "In our tests on 74 crystals, 83 quadrupole couplings of various elements lay typically 10% from the measured ones, and within 25% four times in five, though small ones can be far off."}, "notes": ["The gradients are for atoms at rest. Vzz is the tensor's principal value of largest size. A coupling is the size of eQVzz/h, for the isotope's tabulated quadrupole moment Q (Stone, IAEA, INDC(NDS)-0833, 2021). A site's number counts its element's sites in the structure's order.", "Spin–orbit coupling is left out, which can move the gradients at and beside Te and I. In our tests it moved some heavy elements' by next to nothing, and Bi's in Bi₂Se₃ by over half."], "caution": "Some of these results are doubtful; see the notes after them.", "structure": {"cell": {"a": 6.169, "c": 12.284}, "sites": [["Na", "2a", 0, 0, 0], ["Te", "2c", 0, 0.5, 0.25], ["I", "4e", 0, 0, 0.2551], ["I", "4f", 0, 0.5, 0.0106]], "relaxed_in": "r²SCAN+rVV10", "starting_structure": "a calculated one from the Alexandria database"}, "values": {"sites": {"Na": {"Vzz_1e21_V_per_m2": 0.06, "asymmetry": 0.0, "isotope": "23Na", "quadrupole_coupling_size_MHz": 0.142, "highest_NQR_line_MHz": 0.071}, "Te": {"Vzz_1e21_V_per_m2": 30.0, "asymmetry": 0.0}, "I1": {"Vzz_1e21_V_per_m2": 90.8, "asymmetry": 0.07, "Vzz_axis": "at right angles to c (towards a neighbouring Te)", "isotope": "127I", "quadrupole_coupling_size_MHz": 1511, "highest_NQR_line_MHz": 453}, "I2": {"Vzz_1e21_V_per_m2": 58.7, "asymmetry": 0.34, "Vzz_axis": "along c (towards a neighbouring Te)", "isotope": "127I", "quadrupole_coupling_size_MHz": 977, "highest_NQR_line_MHz": 287}}}, "ground_state": {"method": "r²SCAN+rVV10", "program": "dft", "energy_above_hull_meV_per_atom": 36, "magnetic_order": "none"}, "notes_on_the_results": {"notes": ["By Löwdin's projections, I1's p orbital along the axis of Vzz holds 1.34 electrons, and the two across it 1.94 each on average; I2's p orbital along the axis of Vzz holds 1.50 electrons, and the two across it 1.93 each on average. These counts move charge from anions to cations, so they compare only between sites with like neighbours, and to about 0.03 electron. In our tests such counts followed large changes of a gradient, but not always those of about 10%.", "At Na and Te, a coarser mesh of k-points may change the gradient by up to a quarter, or by 0.04 × 10²¹ V/m² where it is small.", "The remaining notes are on the crystal's structure and ground state.", "In our runs, under 1% of the halogen-rich crystals that began from a measured structure were metals without moments. So the real crystal may distort, split its valences or take moments, and have a gap, though HSE06 seldom opened one in such a metal's own structure."]}, "run_times": {"this_property": ["r²SCAN+rVV10 single point with electric field gradients (6 atoms, 2,025 k-points): 33 s on 16 vCPUs (Intel Xeon).", "r²SCAN+rVV10 single point with electric field gradients (6 atoms, 864 k-points): 57 s on 4 vCPUs (Intel Xeon).", "r²SCAN+rVV10 single point (6 atoms, 392 k-points): 53 s on 4 vCPUs (Intel Xeon).", "Together these used 16 vCPU-minutes."]}}